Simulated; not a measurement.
{"formula": "AgZnBr3", "space_group": "C2/m", "property": "refractive index and optical absorption", "method": {"name": "r²SCAN+rVV10 by independent particles, moved to HSE06's gap, without excitons, local fields, phonons or spin–orbit coupling", "program": "dft", "known_error": "In our tests on 54 crystals with direct gaps over 1.2 eV, it missed the refractive index measured below the gap by 3% on average, while Abbe numbers were about a quarter too high, and absorption near the edge was often only half the measured."}, "notes": ["Local fields would lower the index and the absorption most for light polarised perpendicular to its layers. In our tests on four layered semiconductors, that index less the one within the layers was 0.2 to 0.6 too high, so a large birefringence may be half the real one, and a small one many times too small or of the wrong sign.", "The onsets share the error of HSE06's gap. In our tests on 80 compounds of Cu or Ag, HSE06 missed the measured gap by 0.35 eV on average, and was usually too narrow.", "The remaining notes are on the crystal's structure and ground state.", "r²SCAN+rVV10 puts Cu's and Ag's filled d levels too high, so such a compound's gap is typically 1 to 2 eV too narrow, and can close."], "structure": {"cell": {"a": 13.205, "b": 3.918, "c": 10.662, "beta": 93.4}, "sites": [["Ag", "4i", 0.1423, 0, 0.3967], ["Zn", "4i", 0.4225, 0, 0.2019], ["Br", "4i", 0.1393, 0, 0.9125], ["Br", "4i", 0.3589, 0, 0.4118], ["Br", "4i", 0.3964, 0, 0.7783]], "relaxed_in": "r²SCAN+rVV10", "starting_structure": "a calculated one from the Alexandria database"}, "values": {"refractive_index_at_long_wavelengths": 1.96, "electronic_permittivity": 3.86, "refractive_index_at_589_nm": 2.02, "refractive_index_at_589_nm_by_polarisation": {"at 5° from a": 1.97, "along b": 2.03, "nearly perpendicular to the ab plane": 2.05}, "birefringence_at_long_wavelengths": 0.067, "birefringence_at_589_nm": 0.075, "abbe_number": 25, "onset_of_direct_absorption_at_1_per_μm_eV": 3.91, "onset_above_band_gap_eV": 0.8, "onset_of_direct_absorption_at_10_per_μm_eV": 4.72, "direct_absorption_at_589_nm_per_μm": 0, "efficiency_of_an_ideal_solar_cell_0.5_μm_thick_by_direct_absorption_percent": 0.6}, "ground_state": {"method": "r²SCAN+rVV10", "program": "dft", "energy_above_hull_meV_per_atom": 29, "magnetic_order": "none"}, "notes_on_the_results": {"notes": ["Every transition is moved up by 0.86 eV, which makes the least direct gap 3.20 eV, as in HSE06. The band gap in HSE06 is 3.11 eV, and without phonons nothing is absorbed between the two.", "The transition across r²SCAN+rVV10's least direct gap, at Γ, is forbidden or nearly so: its Kane energy 2|p|²/m is under 0.01 eV. The first transition at that point whose mean Kane energy is 1 eV or more lies 0.69 eV higher.", "Direct absorption that is under 1 per μm, but can still matter in a thick piece, begins at the least direct gap of 3.20 eV.", "Some polarisation reaches 1 per μm at 3.89 eV, and at 4.28 eV all of them do, a spread of 0.39 eV. The first polarisation lies along c and the last along b, 90° apart.", "Up to 10 eV, the mean ε₂, smoothed by 0.1 eV, has a peak of 5.0 at 8.3 eV.", "Sunlight (AM1.5G) offers 1.3 mA/cm² above the band gap of 3.11 eV, of which a film 500 nm thick on a mirror, with no reflection at its front, absorbs 0.2 by direct transitions. With only the radiative loss of a perfect absorber with that gap, a film's efficiency would be 0.6%."]}, "run_times": {"this_property": ["HSE06 single point with band energies (10 atoms, 48 k-points, bands at 1 k-point): 17 s on 16 vCPUs (Intel Xeon).", "r²SCAN+rVV10 single point with independent-particle optics (10 atoms, 80 k-points, 40-point k-mesh for the optics, 102 bands, k·p interpolation between the k-points): 28 s on 4 vCPUs (AMD EPYC).", "r²SCAN+rVV10 single point with independent-particle optics (10 atoms, 80 k-points, 1 k-point for the optics, 19 empty bands): 19 s on 4 vCPUs (AMD EPYC).", "Together these used 7.7 vCPU-minutes."]}}